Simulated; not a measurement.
{"formula": "NaInOS", "space_group": "Pmc2_1", "property": "relaxed structure and formation energy", "method": {"name": "r²SCAN", "program": "dft", "known_error": "On compounds other than oxides and halides in our tests, it missed measured formation enthalpies by 0.06 eV per atom and volumes by 1.6% on average. Its competing phases and elements may have used any of our builds. Put on one zero, their energies agreed within 0.13 meV per atom in nine of ten, but about one magnetic run in fifty ended in another state."}, "notes": ["A learned potential took the relaxation's first steps, and DFT finished it. No distortion of lower symmetry was looked for, except any that an order of spins or orbitals brings, so the crystal may be unstable against one.", "The hull is built from a list of measured and predicted phases of these elements, in the same method. Most of those were relaxed by a learned potential and then loosely by DFT, which in a few left the potential's cell as it was.", "Our list of phases has no other structure of this formula, so none was compared.", "The gap of an oxide of Zn, Cd, In or tetravalent Sn in r²SCAN is often half the real one."], "structure": {"cell": {"a": 3.938, "b": 7.309, "c": 5.914}, "sites": [["Na", "2a", 0, 0.2054, 0], ["In", "2b", 0.5, 0.371, 0.4203], ["O", "2b", 0.5, 0.3764, 0.0701], ["S", "2a", 0, 0.1871, 0.5243]], "relaxed_in": "r²SCAN", "before_relaxation": {"source": "a calculated one from the Open Quantum Materials Database", "space_group": "Pmc2_1", "cell": {"a": 3.94, "b": 7.283, "c": 5.919}, "sites": [["Na", "2a", 0, 0.2075, 0], ["In", "2b", 0.5, 0.3667, 0.4257], ["O", "2b", 0.5, 0.3752, 0.0721], ["S", "2a", 0, 0.1803, 0.5289]]}}, "values": {"formation_energy_eV_per_atom": -1.411, "energy_above_hull_meV_per_atom": 82, "cohesive_energy_eV_per_atom": 3.73, "band_gap_eV": 2.46, "gap_is_direct": true, "least_direct_gap_eV": 2.46, "density_g_per_cm3": 3.63, "volume_Å3_per_atom": 21.28, "magnetic_order": "none", "dimensions_of_bonding": 3, "is_polar": true, "nearest_neighbours_Å": {"In–O": 2.05, "Na–O": 2.37, "In–S": 2.46}, "neighbours": {"Na": "2 O at 2.37 Å (112° apart) and 3 S (1 at 2.82, 1 at 2.87 and 1 at 3.10 Å) [NaO₂S₃ trigonal bipyramid]", "In": "2 O at 2.05 and 2.07 Å (115° apart) and 2 S at 2.46 Å [InO₂S₂ tetrahedron, angles 105 to 115°]", "O": "2 In at 2.05 and 2.07 Å (117° apart) and 2 Na at 2.37 Å", "S": "2 In at 2.46 Å (106° apart) and 3 Na (1 at 2.82, 1 at 2.87 and 1 at 3.10 Å)"}, "shortest_distances_of_other_pairs_Å": {"Na–In": 3.39, "In–In": 3.51, "Na–Na": 3.94}, "lowest_mixture_of_other_formulas": [{"formula": "NaInO2", "space_group": "R-3m", "share_of_atoms": 0.5, "formation_energy_eV_per_atom": -1.88, "structure_is_from": "the Materials Project"}, {"formula": "NaInS2", "space_group": "R-3m", "share_of_atoms": 0.5, "formation_energy_eV_per_atom": -1.107, "structure_is_from": "the Materials Project"}], "energy_above_that_mixture_meV_per_atom": 82}, "notes_on_the_results": {"notes": ["Through its 2 O and 3 S, Na shares edges with 2 Na and 2 In, and corners with 4 Na (Na–O/S–Na 112 to 175°) and 6 In. Through its 2 O and 2 S, In shares edges with 2 Na, and corners with 6 Na and 4 In (In–O/S–In 106 to 117°).", "The formation energy is relative to bcc Na, tetragonal In, O₂ molecules and orthorhombic S₈.", "No moments survive from a start with parallel spins.", "The band gap is direct, at Γ."]}, "run_times": {"relaxation_and_ground_state": ["The learned potential PET-MAD, first guess at the structure, which DFT may not use (8 atoms): 8 s on 4 vCPUs (AMD EPYC).", "r²SCAN single point, 2 runs (8 atoms): 21 s (48 k-points, spin-polarised) and 23 s (224 k-points) on 4 vCPUs (Intel Xeon).", "r²SCAN relaxation (8 atoms, 48 k-points, 5 steps): 22 s on 4 vCPUs (Intel Xeon).", "r²SCAN single point with band energies, 2 runs (8 atoms, 48 k-points): 9 s (bands at 4 k-points) and 18 s (bands at 87 k-points) on 4 vCPUs (Intel Xeon).", "Together these used 6.7 vCPU-minutes."]}}